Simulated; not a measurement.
{"formula": "Na2BaCrO4", "space_group": "I-42m", "property": "orbital make-up of the electronic states", "method": {"name": "r²SCAN+U (U = 1 eV on Cr), with Löwdin's projections of the states", "program": "our DFT code", "known_error": "In our tests on eleven compounds of Cr to Ni, VASP's U, which acts on other orbitals than our DFT code's, gave the d states 1 to 9 points more of the valence edge, in one made the lowest empty state another band's, and moved the d states' centre up by up to 0.4 eV and the anion's p down by up to 0.6 in the five where those were compared, while another choice of orbitals often changes a share by 10 to 60% of itself."}, "notes": ["Our DFT code projects the states on free atoms' orbitals, made orthogonal by Löwdin's method, and our own script averages over energy, so counts and shares are approximate.", "A shell's centre is the mean energy of the middle 80% of its filled states, over all its element's atoms, and its marks are the means around their 10% and 90% points. Its count includes its share of the bonds, so a formally empty shell has one too.", "What a shell has below the lowest energy that is counted, as in the 2s bands of N, O and F, is left out, so its count can be short.", "Energies are from the valence-band top, and states are counted down to −12 eV, or −17 for Ba 5p. A shell may have gaps between its marks, so its centre is a mean and needn't be a level. Weight in a distant band can pull a mark far out, and the centre too.", "The U lowers the filled states of the shell that it acts on and raises the empty ones, so these figures depend on its size.", "The shares of the highest filled and the lowest empty state are means over any states that are degenerate with them. Those within 0.3 eV can differ, since a flatter band nearby can outweigh that state.", "The rest of the states lies in shells that aren't named, such as most elements' outer s, or in no orbital, as between the atoms. Most metals' empty p shells aren't projected on, so their neighbours' counts and shares take in part of that weight.", "The empty d shell of Ba is projected on for the shares, and not for the counts.", "The d shell of Ba is wide enough to take in part of the neighbours' states, so its weight in the filled states can be too high.", "These states are calculated without spin–orbit coupling, which would split Ba 5p.", "The remaining notes are on the crystal's structure and ground state.", "In our tests on oxides, the gap in r²SCAN with a U missed measured ones by 0.5 eV on average, and was about as often too wide as too narrow.", "r²SCAN+U can choose the wrong magnetic order, or give one to a crystal that really has none."], "caution": "The crystal's structure or ground state is in some doubt; see the notes after the results.", "values": {"filled_shells": {"Ba 5p": {"electrons_per_atom": 5.9, "centre_eV": -12.66, "lower_mark_eV": -12.8, "upper_mark_eV": -12.2}, "Cr 3d": {"electrons_per_atom": 4.0, "centre_eV": -3.58, "lower_mark_eV": -5.0, "upper_mark_eV": -0.1}, "O 2p": {"electrons_per_atom": 5.1, "centre_eV": -3.43, "lower_mark_eV": -4.6, "upper_mark_eV": -2.1}}, "shares_within_0.3_eV_of_the_valence_band_top_percent": {"Cr 3d": 49, "O 2p": 43, "Ba 5d": 3, "the rest": 6}, "shares_within_0.3_eV_of_the_conduction_band_bottom_percent": {"Cr 3d": 58, "O 2p": 27, "Ba 5d": 5, "the rest": 10}, "shares_of_the_highest_filled_state_percent": {"Cr 3d": 49, "O 2p": 47, "the rest": 4}, "shares_of_the_lowest_empty_state_percent": {"Cr 3d": 54, "O 2p": 19, "Ba 5d": 8, "the rest": 19}}, "structure": {"cell": {"a": 5.805, "c": 7.026}, "sites": [["Na", "4d", 0, 0.5, 0.25], ["Ba", "2a", 0, 0, 0], ["Cr", "2b", 0, 0, 0.5], ["O", "8i", 0.1797, 0.1797, 0.3577]], "relaxed_in": "r²SCAN+U (U = 1 eV on Cr)", "starting_structure": "a calculated one from the Alexandria database"}, "ground_state": {"method": "r²SCAN+U", "program": "our DFT code", "energy_above_hull_meV_per_atom": 19, "magnetic_order": "antiferromagnetic"}, "notes_on_the_results": {"notes": ["The highest energy at which Ba 5p holds most of the states is −12.41 eV, and the next band begins 7.10 eV above that.", "The remaining notes are on the crystal's structure and ground state.", "The electrons with a U may settle in several states, and this is the lowest that a search found in this cell."]}, "run_times": {"this_property": ["Our DFT code, r²SCAN+U single point with density of states, 2 runs (16 atoms, 100 k-points, 800-point k-mesh for the density of states, spin-polarised): 48 to 73 s each on 16 vCPUs.", "Of these, the runs added for the analysis of the shells (methods run: r²SCAN+U) used 19 vCPU-minutes.", "Of these, the runs added for the analysis of the band edges (methods run: r²SCAN+U) used 13 vCPU-minutes.", "A calculation may also rest on runs that weren't added for it."]}}